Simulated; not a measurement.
{"formula": "K4NpO5", "space_group": "P-1", "property": "orbital make-up of the electronic states", "method": {"name": "r²SCAN+U (U = 1 eV on Np), with Löwdin's projections of the states", "program": "dft", "known_error": "We haven't tested it with a U on an f shell, and without a U another choice of orbitals often changes a share by 10 to 60% of itself, and typically moves a centre by 0.1 eV, or by 0.3 for an early metal's d and 0.7 for a metal's p."}, "notes": ["The DFT code projects the states on free atoms' orbitals, made orthogonal by Löwdin's method, and our own script averages over energy, so counts and shares are approximate.", "A shell's centre is the mean energy of the middle 80% of its filled states, over all its element's atoms, and its marks are the means around their 10% and 90% points. Its count includes its share of the bonds, so a formally empty shell has one too.", "What a shell has below the lowest energy that is counted, as in the 2s bands of N, O and F, is left out, so its count can be short.", "Energies are from the valence-band top, and states are counted down to −12 eV, or −17 for K 3p. A shell may have gaps between its marks, so its centre is a mean and needn't be a level. Weight in a distant band can pull a mark far out, and the centre too.", "The U lowers the filled states of the shell that it acts on and raises the empty ones, so these figures depend on its size.", "In reality the 5f states of Np are much changed by spin–orbit coupling and by correlation, which are left out, so their figures are only a rough guide.", "The shares of the highest filled and the lowest empty state are means over any states that are degenerate with them. Those within 0.3 eV can differ, since a flatter band nearby can outweigh that state.", "The rest of the states lies in shells that aren't named, such as most elements' outer s, or in no orbital, as between the atoms. Most metals' empty p shells aren't projected on, so their neighbours' counts and shares take in part of that weight.", "The d shell of Np is wide enough to take in part of the neighbours' states, so its weight in the filled states can be too high.", "The remaining notes are on the crystal's structure and ground state.", "The ground state's moments on neptunium are the spins alone, without the orbital moments that spin–orbit coupling brings. The real moments on neptunium, and their order, may be quite different, or they may vanish.", "With spin–orbit coupling a gap in r²SCAN+U is usually too narrow, so it needn't be nearer the real one than the gap without.", "r²SCAN+U can choose the wrong magnetic order, or give one to a crystal that really has none."], "caution": "The crystal's structure or ground state is in some doubt; see the notes after the results.", "values": {"filled_shells": {"K 3p": {"electrons_per_atom": 6.0, "centre_eV": -12.3, "lower_mark_eV": -12.8, "upper_mark_eV": -11.8}, "Np 6d": {"electrons_per_atom": 1.7, "centre_eV": -2.55, "lower_mark_eV": -3.0, "upper_mark_eV": -1.7}, "Np 5f": {"electrons_per_atom": 3.5, "centre_eV": -1.07, "lower_mark_eV": -2.0, "upper_mark_eV": 0.0}, "O 2p": {"electrons_per_atom": 4.8, "centre_eV": -1.49, "lower_mark_eV": -2.8, "upper_mark_eV": -0.3}}, "shares_within_0.3_eV_of_the_valence_band_top_percent": {"O 2p": 63, "Np 5f": 31, "the rest": 6}, "shares_within_0.3_eV_of_the_conduction_band_bottom_percent": {"Np 5f": 84, "O 2p": 10, "Np 6d": 2, "the rest": 4}, "shares_of_the_highest_filled_state_percent": {"Np 5f": 66, "O 2p": 32, "the rest": 2}, "shares_of_the_lowest_empty_state_percent": {"Np 5f": 79, "O 2p": 12, "Np 6d": 3, "the rest": 6}}, "structure": {"cell": {"a": 6.423, "b": 6.46, "c": 9.674, "alpha": 108.91, "beta": 101.44, "gamma": 102.31}, "sites": [["K", "1a", 0, 0, 0], ["K", "1f", 0.5, 0, 0.5], ["K", "2i", -0.0028, 0.6103, 0.1994], ["K", "2i", 0.0194, 0.8019, 0.5964], ["K", "2i", 0.4994, 0.8012, 0.0968], ["Np", "2i", 0.4942, 0.4054, 0.3048], ["O", "2i", 0.2899, 0.4072, 0.1109], ["O", "2i", 0.2943, 0.0956, 0.2659], ["O", "2i", 0.3033, 0.2863, 0.657], ["O", "2i", 0.3048, 0.7443, 0.8075], ["O", "2i", 0.3165, 0.5696, 0.4636]], "relaxed_in": "r²SCAN+U (U = 1 eV on Np)", "starting_structure": "a guess, made by putting other elements into another crystal's structure, and relaxing or resizing it with learned potentials"}, "ground_state": {"method": "r²SCAN+U", "program": "dft", "energy_above_hull_meV_per_atom": 0, "magnetic_order": "antiferromagnetic"}, "notes_on_the_results": {"notes": ["The highest energy at which K 3p holds most of the states is −11.72 eV, and the next band begins 8.60 eV above that.", "The remaining notes are on the crystal's structure and ground state.", "The electrons with a U may settle in several states, and this is the lowest that a search found in this cell."]}, "run_times": {"this_property": ["r²SCAN+U single point with density of states (20 atoms, 60 k-points, 630-point k-mesh for the density of states, spin-polarised): 15 min on 16 vCPUs (Intel Xeon)."]}}